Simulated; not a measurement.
{"formula": "Co4AlS8", "space_group": "F-43m", "property": "electric field gradients and quadrupole couplings", "method": {"name": "r²SCAN", "program": "dft", "known_error": "In our tests on 74 crystals, none a known magnet or with a U, 83 quadrupole couplings lay typically 10% from the measured ones, but small ones can be far off, and in four salts with nearly degenerate d orbitals Fe's Mössbauer splittings were mostly 1.6 to 3 times too large."}, "notes": ["The gradients are for atoms at rest. Vzz is the tensor's principal value of largest size. A coupling is the size of eQVzz/h, for the isotope's tabulated quadrupole moment Q (Stone, IAEA, INDC(NDS)-0833, 2021). A site's number counts its element's sites in the structure's order.", "The gradients are those of the magnetic state, whose order, uneven filling of the orbitals or slight distortion can give a site a gradient or an asymmetry that the structure's symmetry forbids. Where it makes a site's atoms differ, the largest is given. An NQR line leaves out the hyperfine field of that order, which would split it."], "caution": "Some of these results are doubtful; see the notes after them.", "values": {"sites": {"Co": {"Vzz_1e21_V_per_m2": -2.35, "asymmetry": 0.0, "Vzz_axis": "along ⟨111⟩", "isotope": "59Co", "quadrupole_coupling_size_MHz": 23.8, "highest_NQR_line_MHz": 5.11}, "Al": {"Vzz_1e21_V_per_m2": 0.0}, "S1": {"Vzz_1e21_V_per_m2": 2.53, "asymmetry": 0.0, "isotope": "33S", "quadrupole_coupling_size_MHz": 4.24, "highest_NQR_line_MHz": 2.12}, "S2": {"Vzz_1e21_V_per_m2": -2.96, "asymmetry": 0.0, "isotope": "33S", "quadrupole_coupling_size_MHz": 4.97, "highest_NQR_line_MHz": 2.48}}}, "structure": {"cell": {"a": 9.532}, "sites": [["Co", "16e", 0.3793, 0.3793, 0.3793], ["Al", "4a", 0, 0, 0], ["S", "16e", 0.1369, 0.1369, 0.1369], ["S", "16e", 0.6104, 0.6104, 0.6104]], "relaxed_in": "r²SCAN", "starting_structure": "a guess, made by putting other elements into a structure that a learned potential had relaxed, and scaling its cell"}, "ground_state": {"method": "r²SCAN", "program": "dft", "energy_above_hull_meV_per_atom": 59, "magnetic_order": "ferromagnetic"}, "notes_on_the_results": {"notes": ["Among the atoms of Co, Vzz lies along 4 different directions.", "By Löwdin's projections, Co's d orbitals hold 7.74 electrons, and dxy + dx²−y² − (dxz + dyz)/2 − dz² is −0.03, with z along the axis of Vzz. These counts move charge from anions to cations, so they compare only between sites with like neighbours, and to about 0.03 electron. A positive imbalance makes Vzz more positive, but uneven p orbitals, which aren't counted, often outweigh it.", "At S1 and S2, a coarser mesh of k-points may change the gradient by up to a quarter, or by 0.04 × 10²¹ V/m² where it is small.", "The remaining notes are on the crystal's structure and ground state.", "DFT often gives a metal weak moments that the real one lacks, so this one's may not be real.", "The ground state's Fermi level lies less than 0.1 eV below a gap of about 0.9 eV, with 1 hole between them for every 13 atoms."]}, "run_times": {"this_property": ["r²SCAN single point with electric field gradients (13 atoms, 1,024 k-points, spin-polarised): 34 s on 16 vCPUs (AMD EPYC).", "r²SCAN single point with electric field gradients (13 atoms, 432 k-points, spin-polarised): 86 s on 4 vCPUs (AMD EPYC).", "r²SCAN single point (13 atoms, 432 k-points, spin-polarised): 72 s on 4 vCPUs (AMD EPYC).", "Together these used 20 vCPU-minutes."]}}